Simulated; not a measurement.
{"series": "The resistance of grain boundaries in RuAl (CsCl type): symmetric tilt about [1-10]", "what_changes": "the tilt angle, which is 0° on (001). A member keeps its usual name, which may be another description of the same boundary.", "about": "These values are gathered from the members' own records, and the series may have further members that aren't given here. A pair of members is compared in the methods that have both. The methods disagree on it if two put it in opposite orders, each by more than any stated margin, and it's otherwise too close to tell if one is within that margin. Signs are counted likewise. A percentage is null where the mean size is within the margin. Agreement between methods doesn't show that they're right.", "quantities": [{"quantity": "the specific resistance at 300 K, in fΩ m²", "methods_and_checks": [{"for": ["Σ51 (117)[1-10] symmetric tilt boundary, at 22.8°", "Σ19 (116)[1-10] symmetric tilt boundary, at 26.5°", "Σ27 (115)[1-10] symmetric tilt boundary, at 31.6°", "Σ27 (552)[1-10] symmetric tilt boundary, at 148.4°"], "about": "Landauer transmission from plane-wave DFT, in r²SCAN, PBEsol and LDA, across one flat, ordered boundary that r²SCAN relaxed from potentials' proposals. The resistance leaves out the perfect crystals' ballistic one. We found no usable measurement of the resistance of a boundary or fault in such a compound. On elemental metals' clean boundaries this method missed its lab check, as in earlier studies, since real polycrystals resisted up to several times as much."}, {"for": ["Σ9 (114)[1-10] symmetric tilt boundary, at 38.9°", "Σ57 (227)[1-10] symmetric tilt boundary, at 44.0°", "Σ11 (113)[1-10] symmetric tilt boundary, at 50.5°", "Σ33 (225)[1-10] symmetric tilt boundary, at 59.0°", "Σ3 (112)[1-10] symmetric tilt boundary, at 70.5°", "Σ43 (335)[1-10] symmetric tilt boundary, at 80.6°", "Σ17 (223)[1-10] symmetric tilt boundary, at 86.6°", "Σ17 (334)[1-10] symmetric tilt boundary, at 93.4°", "Σ57 (445)[1-10] symmetric tilt boundary, at 97.0°", "Σ3 (111)[1-10] symmetric tilt boundary, at 109.5°", "Σ41 (443)[1-10] symmetric tilt boundary, at 124.1°", "Σ11 (332)[1-10] symmetric tilt boundary, at 129.5°", "Σ59 (553)[1-10] symmetric tilt boundary, at 134.0°", "Σ9 (221)[1-10] symmetric tilt boundary, at 141.1°", "Σ19 (331)[1-10] symmetric tilt boundary, at 153.5°", "Σ33 (441)[1-10] symmetric tilt boundary, at 159.9°", "Σ51 (551)[1-10] symmetric tilt boundary, at 163.9°"], "about": "Landauer transmission from plane-wave DFT, in r²SCAN, PBEsol and LAK (the meta-GGA of Lebeda, Aschebrock and Kümmel), across one flat, ordered boundary that r²SCAN relaxed from potentials' proposals. The resistance leaves out the perfect crystals' ballistic one. We found no usable measurement of the resistance of a boundary or fault in such a compound. On elemental metals' clean boundaries this method missed its lab check, as in earlier studies, since real polycrystals resisted up to several times as much."}], "members": [{"member": "Σ51 (117)[1-10] symmetric tilt boundary, at 22.8°", "note": "In PBEsol and LDA: the program warned of lost moment.", "r²SCAN": 0.678, "PBEsol": 0.593, "LDA": 0.591}, {"member": "Σ19 (116)[1-10] symmetric tilt boundary, at 26.5°", "note": "In r²SCAN: the program warned of uncompensated moments. In PBEsol and LDA: the program warned of lost moment. In the transmission's longer slab r²SCAN leaves a force of 0.11 eV/Å on a relaxed atom.", "r²SCAN": 0.7, "PBEsol": 0.585, "LDA": 0.582}, {"member": "Σ27 (115)[1-10] symmetric tilt boundary, at 31.6°", "note": "In PBEsol and LDA: the program warned of lost moment. In the transmission's longer slab r²SCAN leaves a force of 0.11 eV/Å on a relaxed atom.", "r²SCAN": 0.783, "PBEsol": 0.701, "LDA": 0.7}, {"member": "Σ9 (114)[1-10] symmetric tilt boundary, at 38.9°", "r²SCAN": 0.806, "PBEsol": 0.77, "LAK": 0.843}, {"member": "Σ57 (227)[1-10] symmetric tilt boundary, at 44.0°", "r²SCAN": 0.908, "PBEsol": 0.863, "LAK": 0.963}, {"member": "Σ11 (113)[1-10] symmetric tilt boundary, at 50.5°", "r²SCAN": 0.615, "PBEsol": 0.583, "LAK": 0.667}, {"member": "Σ33 (225)[1-10] symmetric tilt boundary, at 59.0°", "note": "Few or none of the search's random starts led straight to this form, so a lower one may well exist. In the transmission's longer slab r²SCAN leaves a force of 0.11 eV/Å on a relaxed atom.", "r²SCAN": 1.96, "PBEsol": 1.85, "LAK": 2.1}, {"member": "Σ3 (112)[1-10] symmetric tilt boundary, at 70.5°", "r²SCAN": 0.655, "PBEsol": 0.622, "LAK": 0.698}, {"member": "Σ43 (335)[1-10] symmetric tilt boundary, at 80.6°", "r²SCAN": 0.825, "PBEsol": 0.798, "LAK": 0.858}, {"member": "Σ17 (223)[1-10] symmetric tilt boundary, at 86.6°", "r²SCAN": 0.899, "PBEsol": 0.873, "LAK": 0.941}, {"member": "Σ17 (334)[1-10] symmetric tilt boundary, at 93.4°", "r²SCAN": 0.942, "PBEsol": 0.907, "LAK": 0.987}, {"member": "Σ57 (445)[1-10] symmetric tilt boundary, at 97.0°", "r²SCAN": 1.39, "PBEsol": 1.32, "LAK": 1.48}, {"member": "Σ3 (111)[1-10] symmetric tilt boundary, at 109.5°", "r²SCAN": 1.5, "PBEsol": 1.49, "LAK": 1.53}, {"member": "Σ41 (443)[1-10] symmetric tilt boundary, at 124.1°", "r²SCAN": 1.34, "PBEsol": 1.25, "LAK": 1.44}, {"member": "Σ11 (332)[1-10] symmetric tilt boundary, at 129.5°", "r²SCAN": 1.3, "PBEsol": 1.21, "LAK": 1.4}, {"member": "Σ59 (553)[1-10] symmetric tilt boundary, at 134.0°", "r²SCAN": 1.08, "PBEsol": 1.03, "LAK": 1.15}, {"member": "Σ9 (221)[1-10] symmetric tilt boundary, at 141.1°", "r²SCAN": 0.839, "PBEsol": 0.809, "LAK": 0.889}, {"member": "Σ27 (552)[1-10] symmetric tilt boundary, at 148.4°", "note": "In PBEsol and LDA: the program warned of lost moment.", "r²SCAN": 1.37, "PBEsol": 1.26, "LDA": 1.25}, {"member": "Σ19 (331)[1-10] symmetric tilt boundary, at 153.5°", "r²SCAN": 1.06, "PBEsol": 1.02, "LAK": 1.11}, {"member": "Σ33 (441)[1-10] symmetric tilt boundary, at 159.9°", "r²SCAN": 0.811, "PBEsol": 0.776, "LAK": 0.856}, {"member": "Σ51 (551)[1-10] symmetric tilt boundary, at 163.9°", "r²SCAN": 0.516, "PBEsol": 0.496, "LAK": 0.543}], "agreement": {"margin": 0.02, "all methods": {"on_each_member's_sign": {"agree": 21, "disagree": 0}, "on_each_pair's_order": {"agree": 197, "disagree": 2, "too_close_to_tell": 11}}, "PBEsol against r²SCAN": {"on_each_member's_sign": {"agree": 21, "disagree": 0}, "on_each_pair's_order": {"agree": 197, "disagree": 2, "too_close_to_tell": 11}, "mean_difference": -0.0558, "mean_absolute_difference_as_percent_of_the_mean_size": 5.6, "mean_absolute_difference_in_changes_between_members_as_percent_of_their_mean_size": 9.4}, "LAK against r²SCAN": {"on_each_member's_sign": {"agree": 17, "disagree": 0}, "on_each_pair's_order": {"agree": 130, "disagree": 0, "too_close_to_tell": 6}, "mean_difference": 0.0594, "mean_absolute_difference_as_percent_of_the_mean_size": 5.8, "mean_absolute_difference_in_changes_between_members_as_percent_of_their_mean_size": 7.9}, "LDA against r²SCAN": {"on_each_member's_sign": {"agree": 4, "disagree": 0}, "on_each_pair's_order": {"agree": 5, "disagree": 0, "too_close_to_tell": 1}, "mean_difference": -0.102, "mean_absolute_difference_as_percent_of_the_mean_size": 11.6, "mean_absolute_difference_in_changes_between_members_as_percent_of_their_mean_size": 6.6}}}]}